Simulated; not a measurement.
{"formula": "Hf2ZrPt4Sb4", "space_group": "I-42m", "property": "point defect", "of": {"defect": "C on Sb's site", "site": ["Sb", "4e", 0, 0, 0.2662]}, "method": {"name": "r²SCAN supercell at one k-point, searched from several starting structures in PBEsol, corrected for its size, and set against HSE06's band edges", "program": "VASP 6.6.1, with our DFT code for the band edges and the permittivity, and pydefect 0.10.1 for the correction", "known_error": "Twenty-four acceptors' levels were 0.26 eV from measured ones on average, and mostly too deep; formation energies were 0.5 eV off for Schottky and Frenkel pairs, nearly all in halides, and a like calculation of neutral oxygen vacancies was 0.8 eV off."}, "notes": ["Charges from +1 to −1 were calculated, in a supercell of 55 atoms whose images lie 11.8 Å apart. There, at one mean-value k-point, away from Γ, VASP relaxed twelve defect structures with PBEsol, and then, with r²SCAN, the best at each charge that the defect held. A relaxation stops, often at its first step in the second functional, once it is predicted to gain under 4 meV more in the first or 8 meV in the second, and that gain is counted. One that runs out of steps may have up to 50 meV left. The size correction (after Kumagai and Oba) uses a static permittivity of 17.8 to 18.4 by axis. Of two sites it is on the one that is lowest at a charge of −1, by 0.39 eV in PBEsol. Its other charges were started only there, and on another site its levels may differ.", "Only the nearest neighbours are listed, so longer bonds may be left out.", "The remaining notes are on the crystal's structure and ground state.", "The gap in r²SCAN is typically 20 to 30% too narrow, by our tests.", "With spin–orbit coupling a gap in r²SCAN is usually too narrow, so it needn't be nearer the real one than the gap without."], "structure": {"cell": {"a": 6.371, "c": 12.482}, "sites": [["Hf", "4d", 0, 0.5, 0.25], ["Zr", "2a", 0, 0, 0], ["Pt", "8i", 0.2358, 0.2358, 0.1321], ["Sb", "4c", 0, 0.5, 0], ["Sb", "4e", 0, 0, 0.2662]], "relaxed_in": "r²SCAN", "starting_structure": "a calculated one from the Open Quantum Materials Database"}, "values": {"host_band_gap_eV": 1.47, "stable_charges": [1, 0, -1], "transition_levels": [{"charges": "+1/0", "above_valence_band_eV": 0.4, "below_conduction_band_eV": 1.06}, {"charges": "0/-1", "above_valence_band_eV": 0.66, "below_conduction_band_eV": 0.81}], "formation_energy_with_fermi_level_at_valence_band_top_eV": {"+1": 5.64, "0": 6.04, "-1": 6.7}, "formation_energy_with_fermi_level_in_mid_gap_eV": 5.97, "growth_for_these_energies": {"favours_the_defect": "most", "chemical_potentials_from_elements_at_0_K_eV": {"C": -0.31, "Sb": -0.34}, "in_equilibrium_with": ["solid Hf₃Pt₄Sb₄ from OQMD", "solid HfC from the Materials Project", "solid HfPt₃ from the Materials Project", "solid PtSb₂ from the Materials Project"]}, "unpaired_electrons": {"+1": 0, "0": 1, "-1": 0}, "capture_of_a_carrier": {"charge_before": 0, "captures": "electron", "zero_phonon_line_eV": 0.81, "relaxation_energy_eV": 0.28, "mean_phonon_energy_meV": 12, "huang_rhys_factor": 23.5, "classical_barrier_to_nonradiative_capture_eV": 0.24, "emission_peak_if_radiative_eV": 0.52, "emission_width_at_300_K_eV": 0.29}}, "ground_state": {"method": "r²SCAN", "program": "our DFT code", "energy_above_hull_meV_per_atom": 0, "magnetic_order": "none"}, "notes_on_the_results": {"notes": ["Aligned by the mean electrostatic potential, HSE06's valence-band top lies 0.17 eV below r²SCAN's, and its conduction-band bottom 0.03 eV above r²SCAN's, whose gap is 1.27 eV with the supercell's settings. These values leave out spin–orbit coupling, which narrows the ground state's gap by 0.15 eV. Unless it is said below, a deep level stays put while those edges move, so its depth changes by that edge's shift.", "At a charge of −1, it has 2 Pt at 2.33 Å, 1 Zr at 2.79 Å and 4 Hf at 3.07 to 3.10 Å, where Sb had 4 Pt at 2.70 Å and 4 Hf at 3.19 Å (of which 2 Pt are now 2.91 to 2.96 Å away), and lies 0.5 Å off the site. At a charge of 0, with one unpaired electron and 44% of the atoms' spin on one C, it has 3 Pt at 2.21 to 2.77 Å, 1 Zr at 2.55 Å and 2 Hf at 2.66 to 2.78 Å, where Sb had 4 Pt at 2.70 Å and 4 Hf at 3.19 Å (of which 2 Hf are now 3.68 to 3.74 Å away and 1 Pt is now 3.73 Å away), and lies 1.0 Å off the site. At a charge of +1, it has 3 Pt at 2.10 to 2.69 Å and 2 Hf at 2.71 to 2.80 Å, where Sb had 4 Pt at 2.70 Å and 4 Hf at 3.19 Å (of which 2 Hf are now 3.71 to 3.75 Å away and 1 Pt is now 3.71 Å away), and lies 1.0 Å off the site.", "At a charge of 0 the defect can capture an electron from the conduction-band bottom, which frees 0.81 eV. The atoms then move, by 4.8 amu^½ Å in mass-weighted distance, and give 0.28 eV to phonons, so the emission peaks at 0.52 eV. By the forces that set off that motion, the phonons' mean energy is 12 meV, and so the Huang–Rhys factor is 23. That makes the band 0.14 eV wide at half its height in the cold, and 0.29 eV at 300 K. The two states' parabolas cross 0.24 eV up, which is the classical barrier to capture without light. Any error in HSE06's gap passes into these energies. Stiff modes rule the phonons' mean energy, so the Huang–Rhys factor is a lower bound. In our tests in GaN, this method's emission peaks were 0.15 to 0.9 eV too low."]}, "run_times": {"this_property": ["Our DFT code, r²SCAN single point (11 atoms, 36 k-points): 18 s on 4 vCPUs (Intel Xeon).", "Our DFT code, HSE06 single point with band energies (11 atoms, 75 k-points, bands at 5 k-points): 4.5 min on 16 vCPUs (Intel Xeon).", "Our DFT code, r²SCAN single point with band energies (11 atoms, 75 k-points, bands at 4 k-points): 11 s on 4 vCPUs (Intel Xeon).", "Our DFT code, r²SCAN DFPT Γ-point phonons, permittivity and Born charges with their ground state (11 atoms, 75 k-points, further k-points of its own for the field's response): 86 s on 16 vCPUs (AMD EPYC).", "pydefect, finite-size charge corrections, 13 runs: 1 to 2 s each on 4 vCPUs (AMD EPYC), summing to 25 s.", "Its runs, timed or not, include those on the perfect crystal, and any on an element, but not those behind its hull of competing phases."]}}